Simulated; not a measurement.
{"formula": "MgRuPtSn", "space_group": "Pmmm", "property": "magnetic ground state among collinear orders", "method": {"name": "r²SCAN", "program": "dft", "known_error": "On metals with no moment on V to Ni or in an f shell in our tests, it told rightly whether a magnet has a net moment or is an antiferromagnet in 4 of 7, gave moments to 7 of 18 that have no magnetic order, and made weak magnets' moments several times too large. Its competing phases and elements may have used any of our builds. Put on one zero, their energies agreed within 0.13 meV per atom in nine of ten, but about one magnetic run in fifty ended in another state."}, "notes": ["The moments are spins alone, and a site's is that within a sphere whose radius is about 0.4 of its atom's shortest bond.", "The values with spin–orbit coupling rest on a further run, with no atom moved and the spins started along c. All the others leave it out.", "The polarisation is averaged over about 0.1 eV.", "This is the lowest state found from six collinear starts."], "caution": "Some of these results are doubtful; see the notes after them.", "values": {"magnetic_order": "ferromagnetic", "kind_of_order_is_decided_in_this_method": false, "net_moment_μB_per_formula_unit": 0.1, "magnetisation_T": 0.018, "site_moments_μB": {"Ru": 0.11}, "spin_polarisation_at_fermi_level_percent": 10, "with_spin_orbit": {"net_spin_moment_μB_per_formula_unit": 0.0}, "without_it_on_the_same_k_points": {"net_spin_moment_μB_per_formula_unit": 0.09}}, "structure": {"cell": {"a": 3.394, "b": 4.28, "c": 4.411}, "sites": [["Mg", "1a", 0, 0, 0], ["Ru", "1d", 0.5, 0, 0.5], ["Pt", "1f", 0.5, 0.5, 0], ["Sn", "1g", 0, 0.5, 0.5]], "relaxed_in": "r²SCAN", "starting_structure": "a calculated one from the Alexandria database"}, "ground_state": {"method": "r²SCAN", "program": "dft", "energy_above_hull_meV_per_atom": 86}, "notes_on_the_results": {"notes": ["Its moments are too faint for the states to be ranked, so the kind of order isn't decided.", "DFT often gives a metal weak moments that the real one lacks, so this one's may not be real.", "The moments vanish in a run with spin–orbit coupling, so the magnetic order that is given may exist only without it."]}}